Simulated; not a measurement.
{"formula": "TiTaN2", "space_group": "P4/mmm", "property": "phonon-limited electrical resistivity", "method": {"name": "An attempt at harmonic phonons and their coupling to the electrons by linear response in PBEsol, with spin–orbit coupling, and then at the Boltzmann equation, whose result our own script scales to the converged plasma energy", "program": "dft"}, "notes": ["The resistivity is the ordered model's. Scattering by disorder is left out, and can far outweigh the phonons', so the disordered alloy's may be many times higher.", "The second relaxation has no spin–orbit coupling.", "It's in PBEsol since the DFT code's linear response in r²SCAN doesn't take spin–orbit coupling."], "caution": "Some of these results are doubtful; see the notes after them.", "structure": {"cell": {"a": 3.061, "c": 4.31}, "sites": [["Ti", "1a", 0, 0, 0], ["Ta", "1d", 0.5, 0.5, 0.5], ["N", "1b", 0, 0, 0.5], ["N", "1c", 0.5, 0.5, 0]], "relaxed_in": "r²SCAN", "starting_structure": "an ordered model of a disordered alloy, made by putting other elements into a structure from the Materials Project or the Crystallography Open Database and relaxing it with the learned potential PET-OMat"}, "values": {"resistivity_300K_microohm_cm": null}, "ground_state": {"method": "r²SCAN", "program": "dft", "energy_above_hull_meV_per_atom": 154, "magnetic_order": "none"}, "notes_on_the_results": {"notes": ["No value is given. In PBEsol it has an imaginary harmonic phonon, of 9.5i meV at q = (0.5, 0.33, 0.17) in the reciprocal axes of the cell that is given. The crystal may distort, or be held by its atoms' own motion, or the functional may be wrong. In that phonon, N has 49% of the atoms' mean square displacement and Ta 43%. That displacement is 98% in the plane of a and b. Of the mean square motion between N and its nearest neighbours (Ta and Ti), 4% is along the bonds and the rest across them. The run stops at the first phonon past about 2.5i meV, so any that it hadn't reached may be more strongly imaginary. There were 3 runs, in which the phonons' mesh, the k-points and the Fermi surface's mesh stood for supercells of the following widths. At 12, 36 and 97 Å, some phonons came out imaginary between the calculated wavevectors, and λ was 1.75. At 15, 45 and 119 Å, some phonons came out imaginary between the calculated wavevectors. The run at 18, 36 and 109 Å gave this result. The last run that gave numbers is the one at 12, 36 and 97 Å.", "The run's numbers follow all the same. They may be far off.", "The DFT code relaxed the crystal again in PBEsol, where its volume is 1.6% smaller. Linear response gave its harmonic phonons and their coupling to the electrons, with spin–orbit coupling, on a mesh that stands for a supercell 12 Å wide. The electrons' smearing of 0.4 eV, with which the phonons were calculated, can hide a weak charge-density wave.", "By the Boltzmann equation, phonons give a perfect crystal 30.1 μΩ cm at 300 K, as the inverse of its mean conductivity. It is 30.6 in the plane of a and b, and 29.1 along c.", "Carriers, in PBEsol: a plasma energy of 9.48 eV, 0.42 states per eV per atom at the Fermi level, and a root mean square speed of 0.90 × 10⁶ m/s. The plasma energy is a root mean square over directions. It is 9.51 in the plane of a and b, and 9.42 along c.", "Scattering: λ = 1.75, and λ_tr = 2.61 with each collision counted by how much it turns the current. Half of λ_tr comes from phonons under 14.3 meV. The lifetime, by Drude's formula, is 1.81 fs.", "In μΩ cm, the resistivity is 1207 λ_tr over the square of the plasma energy in eV, times 0.94 for how fully 300 K excites the phonons, and times 0.91 for the rest: the current favours the states that scatter least, and the bands change within kT of the Fermi level. With only the temperature and the phonons' excitation changed, as in Ziman's formula, it rises by 0.367% per K at 300 K, and falls to 5.2 μΩ cm at 77 K, where that formula errs high. Half of the resistivity at 77 K comes from phonons under 11.3 meV.", "The mean free path, weighted by the current, is 1.75 nm. That is so short that a real crystal's resistivity would begin to saturate, below this value. A square wire 8 nm wide along c, the best of three directions at right angles, would have 32.8 μΩ cm, if its walls scatter every electron diffusely. Wires in other directions may differ: in our two tests on cubic metals, they gave up to 7% more in NiAl, and about twice as much in ReO₃.", "By Drude's formula, the resistivity is scaled from the plasma energy on the Fermi surface's mesh to the converged one. The mean free path isn't scaled, and its change with the mesh isn't given. With an eighth of the points on the mesh for the Fermi surface, the resistivity comes out 1% lower, and changes by up to 2% along single directions, and the wire's differs by 4%. The full mesh's density of states is within 3% of the converged one. These numbers are from the run at 12, 36 and 97 Å. The usual correction of the interpolated phonons, from the Fermi surface's mesh, couldn't be had, so they are interpolated plainly, which can put λ a fifth or more off.", "Its λ is over 1.3, and one so large is often overstated. In our test, three compounds with one got about two to three times the λ that measurements give. The resistivity rises with λ."], "on_the_method": {"known_error": "In our tests on 16 heavy metals it gave 0.6 to 1.3 times the measured resistivities, and typically 0.85 times. Those runs had passed the checks that this one failed."}}, "run_times": {"this_property": ["PBEsol single point (4 atoms, 216 k-points): 5 s on 4 vCPUs (AMD EPYC).", "PBEsol relaxation, 2 runs (4 atoms, 5 steps): 7 s (864 k-points) and 14 s (5,120 k-points) on 4 vCPUs (AMD EPYC).", "PBEsol+SOC DFPT electron–phonon coupling with its ground state, Boltzmann resistivity and Eliashberg equations (4 atoms, 864 k-points, 32-point q-mesh, 16,384-point fine k- and q-mesh): 30 min on 60 vCPUs (Intel Xeon).", "PBEsol+SOC DFPT electron–phonon coupling with its ground state, Boltzmann resistivity and Eliashberg equations, stopped early after an imaginary phonon, 2 runs (4 atoms): 27 min (864 k-points, 108-point q-mesh) and 68 min (1,728 k-points, 64-point q-mesh) on 60 vCPUs (Intel Xeon).", "Together these used 126 vCPU-hours."]}}